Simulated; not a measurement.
{"formula": "LiSi2N3", "space_group": "Cmc2_1", "property": "point defect", "of": {"defect": "Si on Li's site"}, "method": {"name": "r²SCAN supercell at one k-point, searched from several starting structures in PBEsol, corrected for its size, and set against HSE06's band edges", "program": "VASP 6.6.1, with our DFT code for the band edges and the permittivity, and pydefect 0.10.1 for the correction"}, "notes": ["Charges from +3 to −3 were calculated, in a supercell of 96 atoms whose images lie 10.6 Å apart. There, at one mean-value k-point, away from Γ, VASP relaxed 28 defect structures with PBEsol, and then, with r²SCAN, the best at each charge that the defect held. A relaxation stops, often at its first step in the second functional, once it is predicted to gain under 4 meV more in the first or 8 meV in the second, and that gain is counted. One that runs out of steps may have up to 50 meV left. The size correction (after Kumagai and Oba) uses a static permittivity of 7.7 to 9.5 by axis.", "The remaining notes are on the crystal's structure and ground state.", "The gap in r²SCAN is typically 20 to 30% too narrow, by our tests."], "caution": "Some of these results are doubtful; see the notes after them.", "values": {"host_band_gap_eV": 6.51, "stable_charges": [3, 2, 1, 0, -1, -2, -3], "transition_levels": [{"charges": "+3/+2", "above_valence_band_eV": 2.71, "below_conduction_band_eV": 3.8}, {"charges": "+2/+1", "above_valence_band_eV": 2.83, "below_conduction_band_eV": 3.68}, {"charges": "+1/0", "above_valence_band_eV": 3.83, "below_conduction_band_eV": 2.67}, {"charges": "0/-1", "above_valence_band_eV": 4.49, "below_conduction_band_eV": 2.02}, {"charges": "-1/-2", "above_valence_band_eV": 4.55, "below_conduction_band_eV": 1.96}, {"charges": "-2/-3", "above_valence_band_eV": 5.62, "below_conduction_band_eV": 0.89}], "formation_energy_with_fermi_level_at_valence_band_top_eV": {"+3": -4.0, "+2": -1.29, "+1": 1.54, "0": 5.37, "-1": 9.86, "-2": 14.41, "-3": 20.02}, "formation_energy_with_fermi_level_in_mid_gap_eV": 4.79, "growth_for_these_energies": {"favours_the_defect": "most", "chemical_potentials_from_elements_at_0_K_eV": {"Si": 0.0, "Li": -1.2}, "in_equilibrium_with": ["elemental Si", "solid Si₃N₄ from the Materials Project"]}, "opposite_growth": {"chemical_potentials_from_elements_at_0_K_eV": {"Si": -2.05, "Li": -0.74}, "in_equilibrium_with": ["N₂ gas at 1000 K and 1 bar", "solid Li₂SiN₂ from our own calculations"], "adds_to_formation_energy_eV": 2.51}, "unpaired_electrons": {"+3": 0, "+2": 1, "+1": 0, "0": 1, "-1": 0, "-2": 1, "-3": 0}, "capture_of_a_carrier": {"charge_before": 2, "captures": "electron", "zero_phonon_line_eV": 3.68, "relaxation_energy_eV": 1.21, "mean_phonon_energy_meV": 67, "huang_rhys_factor": 18.0, "classical_barrier_to_nonradiative_capture_eV": 1.26, "emission_peak_if_radiative_eV": 2.47, "emission_width_at_300_K_eV": 0.72}}, "structure": {"cell": {"a": 9.206, "b": 5.286, "c": 4.778}, "sites": [["Li", "4a", 0, 0.159, 0], ["Si", "8b", 0.1658, 0.3366, 0.4875], ["N", "4a", 0, 0.2255, 0.5666], ["N", "8b", 0.1981, 0.3606, 0.126]], "relaxed_in": "r²SCAN", "starting_structure": "a calculated one from the Materials Project"}, "ground_state": {"method": "r²SCAN", "program": "our DFT code", "energy_above_hull_meV_per_atom": 0, "magnetic_order": "none"}, "notes_on_the_results": {"notes": ["Aligned by the mean electrostatic potential, HSE06's valence-band top lies 0.67 eV below r²SCAN's, and its conduction-band bottom 0.09 eV above r²SCAN's, whose gap is 5.75 eV with the supercell's settings. Unless it is said below, a deep level stays put while those edges move, so its depth changes by that edge's shift.", "At a charge of +3, it has 5 N at 1.84 to 2.10 Å, where Li had 4 N at 2.06 to 2.20 Å. At a charge of +2, with one unpaired electron and 71% of the atoms' spin on one Si and one N, it has 3 N at 1.82 to 1.95 Å, where Li had 4 N at 2.06 to 2.20 Å (of which 1 N is now 2.56 Å away). At a charge of +1, it has 3 N at 1.88 to 2.10 Å, where Li had 4 N at 2.06 to 2.20 Å (of which 1 N is now 2.82 Å away). At a charge of 0, with one unpaired electron and 51% of the atoms' spin on one Si, it has 2 N at 1.90 to 1.99 Å, where Li had 4 N at 2.06 to 2.20 Å (of which 2 N are now 2.75 Å away), and lies 0.4 Å off the site. At a charge of −1, it has 1 N at 1.89 Å, where Li had 4 N at 2.06 to 2.20 Å (of which 3 N are now 2.34 to 2.79 Å away), and lies 0.8 Å off the site, and one N atom has moved 0.7 Å away from the defect's site.", "At a charge of +2 the defect can capture an electron from the conduction-band bottom, which frees 3.68 eV. The atoms then move, by 2.0 amu^½ Å in mass-weighted distance, and give 1.21 eV to phonons, so the emission peaks at 2.47 eV. Of that relaxation, 0.26 eV is the correction for the cell's size, mostly for the ions' polarisation beyond it. The motion and its forces are only those within the cell. By the forces that set off that motion, the phonons' mean energy is 67 meV, and so the Huang–Rhys factor is 18. That makes the band 0.67 eV wide at half its height in the cold, and 0.72 eV at 300 K. The two states' parabolas cross 1.3 eV up, which is the classical barrier to capture without light. Any error in HSE06's gap passes into these energies. Stiff modes rule the phonons' mean energy, so the Huang–Rhys factor is a lower bound. The electron is taken from its band's edge, though by this method it first traps itself in this crystal, by 0.60 eV, which would lower the zero-phonon line by as much. In our tests in GaN, this method's emission peaks were 0.15 to 0.9 eV too low.", "N₂ is taken as no richer than at 1000 K and 1 bar, and all else is at 0 K. With the Fermi level less than 1.33 eV above the valence-band top its energy is below zero, so it would form until it had pushed the Fermi level back.", "The size correction reaches 2.6 eV, so the energy at a charge of +3 is less sure. The charges +2 and −1 are stable by 0.06 eV at most, which is within this method's error, so they may not all be stable. Its structure at a charge of −2 and −3 isn't described here, and may differ by bonds that are broken or made. Only the nearest neighbours are listed, so longer bonds may be left out. HSE06 often makes so wide a gap too narrow, by a few tenths of an eV or, in the widest, by over 2 eV, so levels may lie further from one edge or both than is given, and one just inside the true gap may be missed. The edges' error also passes into the formation energies of charged states, and of those with a shallow or localised carrier."], "on_the_method": {"known_error": "This sort of defect wasn't checked systematically, but donors' levels deeper than 0.1 eV were 0.4 eV from measured ones on average, and anion vacancies' 0.6 eV; formation energies were 0.5 eV off for Schottky and Frenkel pairs, nearly all in halides, and a like calculation of neutral oxygen vacancies was 0.8 eV off."}}, "run_times": {"this_property": ["Our DFT code, r²SCAN single point (12 atoms, 96 k-points): 4 s on 4 vCPUs (Intel Xeon 6975P-C).", "Our DFT code, HSE06 single point with band energies (12 atoms, 48 k-points, bands at 6 k-points): 32 s on 16 vCPUs (AMD EPYC).", "Our DFT code, r²SCAN single point with band energies (12 atoms, 216 k-points, bands at 4 k-points): 13 s on 4 vCPUs (Intel Xeon).", "Our DFT code, r²SCAN DFPT Γ-point phonons, permittivity and Born charges with their ground state (12 atoms, 96 k-points, further k-points of its own for the field's response): 46 s on 4 vCPUs (Intel Xeon 6975P-C).", "pydefect, finite-size charge corrections, 33 runs: 2 to 4 s each on 4 vCPUs, summing to 81 s.", "Its runs, timed or not, include those on the perfect crystal, and any on an element, but not those behind its hull of competing phases."]}}